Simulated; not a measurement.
{"formula": "C12H18N4O6", "space_group": "P2_1/c", "property": "electric field gradients and quadrupole couplings", "method": {"name": "r²SCAN+rVV10", "program": "dft", "known_error": "In our tests on 74 crystals, 83 quadrupole couplings of various elements lay typically 10% from the measured ones, and within 25% four times in five, though small ones can be far off."}, "notes": ["The gradients are for atoms at rest. Vzz is the tensor's principal value of largest size. A coupling is the size of eQVzz/h, for the isotope's tabulated quadrupole moment Q (Stone, IAEA, INDC(NDS)-0833, 2021). A site's number counts its element's sites in the structure's order.", "Our tests had no ²H, and no ¹⁴N in a molecule. Where water or a CH₃, NH₃ or NH₄ group turns, a measured coupling is an average, and can be far smaller.", "The remaining notes are on the crystal's structure and ground state.", "In a crystal of molecules, the gap in r²SCAN+rVV10 was typically 35 to 45% narrower than by G₀W₀ in our tests."], "caution": "Some of these results are doubtful; see the notes after them.", "structure": {"cell": {"a": 10.301, "b": 8.44, "c": 8.333, "beta": 96.84}, "sites": [["C", "4e", -0.002, 0.2169, 0.3907], ["C", "4e", 0.0828, 0.6366, 0.6229], ["C", "4e", 0.206, 0.6373, 0.7278], ["C", "4e", 0.3011, 0.9953, 0.2121], ["C", "4e", 0.311, 0.1237, 0.736], ["C", "4e", 0.3857, 0.2595, 0.8202], ["H", "4e", 0.031, 0.1878, 0.2743], ["H", "4e", 0.0621, 0.6171, 0.0786], ["H", "4e", 0.082, 0.2313, 0.4811], ["H", "4e", 0.2307, 0.0864, 0.8017], ["H", "4e", 0.2728, 0.1549, 0.6125], ["H", "4e", 0.3607, 0.6615, 0.4799], ["H", "4e", 0.3769, 0.0231, 0.7307], ["H", "4e", 0.416, 0.2334, 0.9468], ["H", "4e", 0.4698, 0.2054, 0.2607], ["O", "4e", 0.2985, 0.1035, 0.3244], ["O", "4e", 0.353, 0.741, 0.9128], ["O", "4e", 0.3743, 0.5049, 0.6069], ["N", "4e", 0.0578, 0.5021, 0.5495], ["N", "4e", 0.2333, 0.7555, 0.8236]], "relaxed_in": "r²SCAN+rVV10", "starting_structure": "a measured one from the Crystallography Open Database"}, "values": {"sites": {"C1": {"Vzz_1e21_V_per_m2": 1.11, "asymmetry": 0.63}, "C2": {"Vzz_1e21_V_per_m2": 3.32, "asymmetry": 0.1}, "C3": {"Vzz_1e21_V_per_m2": -1.44, "asymmetry": 0.93}, "C4": {"Vzz_1e21_V_per_m2": 3.48, "asymmetry": 0.77}, "C5": {"Vzz_1e21_V_per_m2": 0.83, "asymmetry": 0.26}, "C6": {"Vzz_1e21_V_per_m2": 5.61, "asymmetry": 0.16}, "H1": {"Vzz_1e21_V_per_m2": 2.73, "asymmetry": 0.03, "isotope": "2H", "quadrupole_coupling_size_MHz": 0.188, "highest_NQR_line_MHz": 0.143}, "H2": {"Vzz_1e21_V_per_m2": 2.79, "asymmetry": 0.04, "isotope": "2H", "quadrupole_coupling_size_MHz": 0.193, "highest_NQR_line_MHz": 0.147}, "H3": {"Vzz_1e21_V_per_m2": 2.87, "asymmetry": 0.01, "isotope": "2H", "quadrupole_coupling_size_MHz": 0.198, "highest_NQR_line_MHz": 0.149}, "H4": {"Vzz_1e21_V_per_m2": 2.77, "asymmetry": 0.03, "isotope": "2H", "quadrupole_coupling_size_MHz": 0.192, "highest_NQR_line_MHz": 0.145}, "H5": {"Vzz_1e21_V_per_m2": 2.82, "asymmetry": 0.03, "isotope": "2H", "quadrupole_coupling_size_MHz": 0.195, "highest_NQR_line_MHz": 0.148}, "H6": {"Vzz_1e21_V_per_m2": 2.84, "asymmetry": 0.2, "isotope": "2H", "quadrupole_coupling_size_MHz": 0.197, "highest_NQR_line_MHz": 0.157}, "H7": {"Vzz_1e21_V_per_m2": 2.82, "asymmetry": 0.02, "isotope": "2H", "quadrupole_coupling_size_MHz": 0.195, "highest_NQR_line_MHz": 0.147}, "H8": {"Vzz_1e21_V_per_m2": 2.73, "asymmetry": 0.09, "isotope": "2H", "quadrupole_coupling_size_MHz": 0.188, "highest_NQR_line_MHz": 0.146}, "H9": {"Vzz_1e21_V_per_m2": 2.68, "asymmetry": 0.08, "isotope": "2H", "quadrupole_coupling_size_MHz": 0.185, "highest_NQR_line_MHz": 0.142}, "O1": {"Vzz_1e21_V_per_m2": 14.7, "asymmetry": 0.21, "isotope": "17O", "quadrupole_coupling_size_MHz": 9.1, "highest_NQR_line_MHz": 2.71}, "O2": {"Vzz_1e21_V_per_m2": 19.4, "asymmetry": 0.52, "isotope": "17O", "quadrupole_coupling_size_MHz": 12.0, "highest_NQR_line_MHz": 3.43}, "O3": {"Vzz_1e21_V_per_m2": -13.0, "asymmetry": 0.23, "isotope": "17O", "quadrupole_coupling_size_MHz": 8.04, "highest_NQR_line_MHz": 2.39}, "N1": {"Vzz_1e21_V_per_m2": -9.65, "asymmetry": 0.17, "Vzz_axis": "at 46° to its shortest bond (to C)", "isotope": "14N", "quadrupole_coupling_size_MHz": 4.77, "highest_NQR_line_MHz": 3.78}, "N2": {"Vzz_1e21_V_per_m2": -11.9, "asymmetry": 0.37, "Vzz_axis": "at 37° to its shortest bond (to C)", "isotope": "14N", "quadrupole_coupling_size_MHz": 5.88, "highest_NQR_line_MHz": 4.96}}}, "ground_state": {"method": "r²SCAN+rVV10", "program": "dft", "energy_above_hull_meV_per_atom": 326, "magnetic_order": "none"}, "notes_on_the_results": {"notes": ["By Löwdin's projections, N1's p orbital along the axis of Vzz holds 1.55 electrons, and the two across it 1.10 each on average; N2's p orbital along the axis of Vzz holds 1.54 electrons, and the two across it 1.02 each on average. These counts move charge from anions to cations, so they compare only between sites with like neighbours, and to about 0.03 electron. In our tests such counts followed large changes of a gradient, but not always those of about 10%.", "Where the asymmetry is near 1, Vzz's sign and axis say little.", "The remaining notes are on the crystal's structure and ground state.", "Its volume ends 9% smaller than in the measured structure from which it began. The calculation leaves out thermal and zero-point expansion."]}, "run_times": {"this_property": ["r²SCAN+rVV10 single point with electric field gradients (80 atoms, 60 k-points): 31 s on 16 vCPUs (Intel Xeon).", "r²SCAN+rVV10 single point (80 atoms, 60 k-points): 38 s on 16 vCPUs (AMD EPYC).", "Together these used 18 vCPU-minutes."]}}